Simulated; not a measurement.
{"formula": "Ti2RhAu", "space_group": "I4/mmm", "property": "relaxed structure and formation energy", "method": {"name": "r²SCAN", "program": "our DFT code", "known_error": "On alloys and other crystals with few anions or none in our tests, it missed measured formation enthalpies by 0.05 eV per atom and volumes by 1.5% on average. Its competing phases and elements may have used any of our builds. Put on one zero, their energies agreed within 0.13 meV per atom in nine of ten, but about one magnetic run in fifty ended in another state."}, "notes": ["A learned potential took the relaxation's first steps, and DFT finished it. No distortion of lower symmetry was looked for, except any that an order of spins or orbitals brings, so the crystal may be unstable against one.", "The values with spin–orbit coupling rest on a further run, with no atom moved and the spins started along c. All the others leave it out. In our tests on six compounds, our DFT code and VASP differed by 0.01 eV per atom on average in the coupling's effect on the formation energy.", "The hull is built from a list of measured and predicted phases of these elements, in the same method. Most of those were relaxed by a learned potential and then loosely by DFT, which in a few left the potential's cell as it was.", "In our tests the cohesive energies of 22 transition metals missed by 0.4 eV per atom on average, and a compound carries its elements' errors in proportion.", "The states at the Fermi level are averaged over about 0.1 eV.", "The formation energy is relative to ω-Ti (lower in r²SCAN than its usual form), fcc Rh and fcc Au.", "Our list of phases has no other structure of this formula, so none was compared.", "r²SCAN can give a metal moments that are too large, or that the real one lacks, and can choose the wrong order."], "values": {"formation_energy_eV_per_atom": -0.577, "energy_above_hull_meV_per_atom": 69, "cohesive_energy_eV_per_atom": 5.14, "band_gap_eV": 0.0, "states_at_fermi_level_per_eV_per_atom": 0.73, "unenhanced_sommerfeld_coefficient_mJ_per_K2_per_mol_of_atoms": 1.72, "density_g_per_cm3": 10.54, "volume_Å3_per_atom": 15.58, "magnetic_order": "antiferromagnetic", "kind_of_order_is_decided_in_this_method": true, "net_moment_μB_per_formula_unit": 0.0, "formation_energy_with_spin_orbit_eV_per_atom": -0.603, "band_gap_with_spin_orbit_eV": 0.0, "states_at_fermi_level_with_spin_orbit_per_eV_per_atom": 0.74, "dimensions_of_bonding": 3, "is_polar": false, "nearest_neighbours_Å": {"Ti–Au": 2.79, "Ti–Rh": 2.79}, "neighbours": {"Ti": "4 Rh at 2.79 Å, 4 Au at 2.79 Å and 4 Ti at 2.84 Å [cuboctahedron]", "Rh": "8 Ti at 2.79 Å and 4 Au at 2.84 Å [cuboctahedron]", "Au": "8 Ti at 2.79 Å and 4 Rh at 2.84 Å [cuboctahedron]"}, "lowest_mixture_of_other_formulas": [{"formula": "TiAu", "space_group": "Pmma", "share_of_atoms": 0.5, "formation_energy_eV_per_atom": -0.478, "structure_is_from": "the Materials Project"}, {"formula": "TiRh", "space_group": "Cmcm", "share_of_atoms": 0.5, "formation_energy_eV_per_atom": -0.814, "structure_is_by_analogy": true}], "energy_above_that_mixture_meV_per_atom": 69}, "structure": {"cell": {"a": 4.01, "c": 7.753}, "sites": [["Ti", "4d", 0, 0.5, 0.25], ["Rh", "2a", 0, 0, 0], ["Au", "2b", 0, 0, 0.5]], "relaxed_in": "r²SCAN", "before_relaxation": {"source": "a calculated one from the Alexandria database", "space_group": "I4/mmm", "cell": {"a": 4.02, "c": 7.82}, "sites": [["Ti", "4d", 0, 0.5, 0.25], ["Rh", "2a", 0, 0, 0], ["Au", "2b", 0, 0, 0.5]]}}, "run_times": {"relaxation_and_ground_state": ["The learned potential PET-MAD, first guess at the structure, which DFT may not use (4 atoms): 12 s on 4 vCPUs (AMD EPYC).", "Our DFT code, r²SCAN single point, 8 runs: from 3 s (4 atoms, 800 k-points, light settings) to 13 s (8 atoms, 432 k-points, spin-polarised, light settings) on 4 vCPUs (AMD EPYC), summing to 57 s.", "Our DFT code, r²SCAN single point, 6 runs (spin-polarised): from 6 s (8 atoms, 500 k-points, light settings) to 43 s (16 atoms, 864 k-points) on 16 vCPUs (AMD EPYC), summing to 84 s.", "Our DFT code, r²SCAN relaxation (4 atoms, 600 k-points, spin-polarised, 5 steps): 9 s on 4 vCPUs (AMD EPYC).", "Our DFT code, r²SCAN relaxation, 4 runs (spin-polarised): from 9 s (4 atoms, 3,456 k-points, 5 steps) to 61 s (16 atoms, 864 k-points, 6 steps) on 16 vCPUs (AMD EPYC), summing to 1.8 min.", "Our DFT code, r²SCAN single point, 2 runs (spin-polarised, light settings): 21 s (4 atoms, 800 k-points) and 47 s (8 atoms, 400 k-points) on 4 vCPUs (AMD EPYC).", "Our DFT code, r²SCAN single point with band energies (8 atoms, 1,728 k-points, bands at 160 k-points, spin-polarised): 13 s on 16 vCPUs (AMD EPYC).", "Our DFT code, r²SCAN single point with density of states (8 atoms, 144 k-points, 1,152-point k-mesh for the density of states, spin-polarised): 8 s on 16 vCPUs (AMD EPYC).", "Our DFT code, r²SCAN+SOC single point with density of states (8 atoms, 144 k-points, 1,152-point k-mesh for the density of states): 13 s on 16 vCPUs (AMD EPYC).", "Together these used 70 vCPU-minutes."]}}